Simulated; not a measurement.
{"subject": "Diffusion of one Re adatom on monolayer 1T-HfS₂", "series": ["Adatoms on monolayer 1T-HfS₂, in which the adatom changes", "Re adatoms on free-standing monolayers, in which the monolayer changes"], "substrate": "The cell has Hf₁₆S₃₂ and one adatom, in 14.53 × 14.53 Å at 60°, and is 18.4 Å high. The sheet is free-standing, with no atom held, and its unstrained r²SCAN+rVV10 lattice constant is 3.634 Å. The clean slab was relaxed in each semilocal method, also from one random shake, which found nothing lower by over 0.02 eV.", "method": {"r²SCAN+rVV10": "Plane-wave PAW in the DFT code, with a cutoff of 450 eV (the middle of a smooth one), 2 × 2 k-points centred on Γ, Gaussian smearing of 0.01 eV extrapolated to zero, and a dipole correction. Spin is collinear, with a free moment. Each site and saddle is converged to 0.03 eV/Å on DFT's own forces, and each saddle's DFT curvature along its path is negative or nearly zero, unless a doubt says otherwise. Forces had an SCF tolerance of 1e-6 eV an atom, which is looser than the default. Each energy had the default, and the program's search for lower electronic states.", "rev-vdW-DF2": "Converged in the same way at its own lattice constant (-0.1%), with a cutoff of 420 eV. Its points began at r²SCAN+rVV10's, and it had no search of its own for other sites or paths.", "PBEsol": "Converged in the same way at its own lattice constant (-1.0%), with a cutoff of 420 eV. Its points began at r²SCAN+rVV10's, and it had no search of its own for other sites or paths.", "HSE06+D3(BJ)": "Single points on r²SCAN+rVV10's structures, at 420 eV, with the search for lower electronic states. D3 has its published weights, under which its coefficients can jump along a path, so the barriers are HSE06's without it. Only each route's highest saddle was repeated.", "search": "The learned potential PET-MAD-S v1.6.0 and then PET-OMat-S v1.0.0, corrected to this case's 16 r²SCAN+rVV10 points, proposed the structures. From 8 unlike places it found 2 sites and traced 2 paths between sites. Exchange with the surface's atoms isn't covered. Every energy here is DFT's, but which sites a saddle joins, and the stability of each point in other directions, rest on that corrected potential.", "left_out": "The energies have no zero-point or thermal part, and no spin–orbit coupling. The cell is neutral, and the surface has no defects but those named."}, "known_errors": ["Against 87 measured barriers on flat faces, mostly of metals, r²SCAN+rVV10's median error is 26% (0.08 eV), more often too high than too low, which misses our mark of 20%. Between cases that share an adatom or a substrate and differ by over 0.1 eV, it has the right order in 169 of 186 pairs, with a mean error of 47% of the mean difference. The measurements have errors too, and those of different laboratories sometimes differ severalfold. Only 9 of them aren't on metals (Ge(001), Si(001), TiO2(110), graphene), and there the median error is 31% (0.09 eV), or 26% in PBEsol.", "Against 26 measured adsorption energies of metal atoms, nearly all on metals, r²SCAN+rVV10's median error is 26% (0.53 eV; always guessing the measured median gives 15%), and it binds too strongly in 21. That misses our mark of 10%.", "A harder search from other starts, begun on another potential, was made for 10 random cases of this sort. It changed 1 of 8 barriers by over 0.03 eV (+0.03 eV), and 1 more had a value in only one of the searches. Rearranged structures are only met by chance, and it met one over 0.1 eV below the usual search's lowest in none of those cases. In one its lowest site was 0.4 eV (15%) higher.", "In 5 random cases on sheets, a wider cell changed barriers by a mean of 0.01 eV (2% of their mean size) and at most 0.02 eV, and adsorption energies by a mean of 0.03 eV (1% of their mean size) and at most 0.08 eV. In 1 case the larger cell gave no barrier."], "meanings": "An adsorption energy is from the clean slab and the free atom, and is negative where the atom binds. A barrier for hopping is the highest saddle on the lowest route that was found from the adatom's lowest site to a copy of it, less that site's energy. A structure counts as rearranged, and not as a site, if an atom of the slab has left its place, or if the adatom lies over 2 Å below where it would touch the slab from above (by covalent radii).", "doubts": ["Some of these results are doubtful; see the notes after them."], "energies_eV": {"barrier for hopping, in the easiest direction": {"r²SCAN+rVV10": 0.733, "rev-vdW-DF2": 0.708, "PBEsol": 0.758, "HSE06": 0.751}, "adsorption energy": {"r²SCAN+rVV10": -3.832, "rev-vdW-DF2": -4.279, "PBEsol": -5.166, "HSE06+D3(BJ)": -3.542}}, "agreement_between_methods": ["The barrier for hopping spans 0.050 eV among these 4 methods, or 7% of their mean size.", "The adsorption energy spans 1.624 eV among these 4 methods, or 39% of their mean size.", "They agree on the sign of each energy that more than one of them gives."], "rates_per_second": {"about": "At 25, 100, 250 and 400 °C, for crossing one copy of that saddle from the site that its barrier counts from, by transition-state theory with no tunnelling or recrossing. The prefactors haven't been checked against measurements, and an error of 0.1 eV in a barrier changes a rate 49-fold at 25 °C and 5.6-fold at 400 °C.", "hopping, in the easiest direction": {"prefactor": "6.2e12, 7.8e12, 1.1e13, 1.4e13 (assumed to be kT/h, so these rates may be tenfold off or more)", "r²SCAN+rVV10": "2.5e0, 9.8e2, 9.5e5, 4.6e7", "rev-vdW-DF2": "6.7e0, 2.1e3, 1.6e6, 7.0e7", "PBEsol": "9.6e-1, 4.5e2, 5.4e5, 3.0e7", "HSE06": "1.3e0, 5.6e2, 6.3e5, 3.3e7", "fastest_over_slowest": "7, 4.7, 3, 2.4"}}, "routes_in_r²SCAN+rVV10": {"barrier for hopping, in the easiest direction": "Routes of this height span the whole plane. On the corrected potential one of them has 1 move, of 3.6 Å, and advances by (-1.8, 3.1) Å."}, "sites_and_saddles_in_r²SCAN+rVV10": {"lowest site": {"place": "the site above a chalcogen of the lower plane", "nearest_neighbours_A": "3 S at 2.28, 3 Hf at 2.85", "height_over_the_clean_slab's_outermost_atom_A": 0.59, "most_displaced_atom_of_the_slab": "S, by 0.19 Å", "adatom's_Bader_charge_e": 0.37, "adatom's_Hirshfeld_moment_muB": 0.78, "cell's_moment_muB": 1.0, "highest_filled_and_lowest_empty_level_at_the_sampled_k_points_from_the_vacuum_eV": {"HSE06+D3(BJ)": [-5.67, -4.93]}, "atoms_around_the_adatom_A": "Re 0.00 0.00 0.00; S -1.93 -1.12 -0.47; S 1.93 -1.13 -0.47; S -0.01 2.23 -0.47; Hf 1.74 1.01 -2.02; Hf -0.01 -2.03 -2.00; Hf -1.77 1.01 -2.00; S -0.02 -0.01 -3.57; S 3.60 2.08 -0.59"}, "saddle of the hop": {"energy_over_the_lowest_site_eV": 0.733, "nearest_neighbours_A": "2 S at 2.31, 1 S at 2.45, 1 Hf at 2.63, 1 Hf at 2.87, 1 Hf at 2.88", "height_over_the_clean_slab's_outermost_atom_A": 0.11, "most_displaced_atom_of_the_slab": "Hf, by 0.74 Å", "adatom's_Bader_charge_e": 0.26, "adatom's_Hirshfeld_moment_muB": 0.69, "cell's_moment_muB": 1.0, "highest_filled_and_lowest_empty_level_at_the_sampled_k_points_from_the_vacuum_eV": {"r²SCAN+rVV10": [-5.6, -4.94], "HSE06+D3(BJ)": [-5.94, -4.75]}, "adatom's_rough_share_of_the_motion_along_the_path": 0.37, "atoms_around_the_adatom_A": "Re 0.00 0.00 0.00; S -0.92 2.11 0.13; S 1.38 -1.85 0.10; S -2.12 -1.24 -0.01; Hf 1.13 0.64 -2.28; Hf -2.26 0.76 -1.60; Hf -0.46 -2.35 -1.61; S 2.61 1.49 -0.29; S -0.78 -0.46 -3.41"}}, "clean_surface": {"band_edges_on_a_Γ_centred_3x3_mesh_from_the_vacuum_eV": {"r²SCAN+rVV10": [-6.71, -5.08], "HSE06+D3(BJ)": [-7.02, -4.89]}, "the_same_at_the_k_points_of_the_adatom's_runs,_which_can_miss_the_edges": {"r²SCAN+rVV10": [-6.71, -5.08], "HSE06+D3(BJ)": [-7.02, -4.89]}}, "free_atom": {"moment_muB": {"r²SCAN+rVV10": 5.0, "rev-vdW-DF2": 5.0, "PBEsol": 5.0, "HSE06+D3(BJ)": 5.0}}, "notes_on_the_results": {"doubts": ["In r²SCAN+rVV10 the lowest site has partly filled or nearly touching levels, so the energy and moment there may depend on the cell and the k-mesh, and no polaron was sought."]}, "run_times": ["r²SCAN+rVV10 scan of a sheet's lattice constant in the DFT code (3 atoms): 15 s on 8 vCPUs (AMD EPYC).", "r²SCAN+rVV10 relaxation of a clean slab (48 atoms): 100 s on 16 vCPUs (AMD EPYC).", "search for sites and paths on the learned potential PET-MAD-S v1.6.0 (49 atoms): 208 s on 8 vCPUs (Intel Xeon).", "r²SCAN+rVV10 single points that steer the search in the DFT code, 4 runs (49 atoms): 11 to 23 s each on one H100.", "search for sites and paths on the learned potential PET-OMat-S v1.0.0, corrected to the DFT points so far, 3 runs (49 atoms): 144 to 255 s each on 8 vCPUs (AMD EPYC, Intel Xeon).", "r²SCAN+rVV10 points that settle a minimum, and its search for lower states, in the DFT code (49 atoms): 41 s on one H100.", "r²SCAN+rVV10 points that settle a saddle, and its search for lower states, in the DFT code (49 atoms): 48 s on one H100.", "r²SCAN+rVV10 single point of a clean slab, with the search for lower states, in the DFT code (48 atoms): 96 s on 16 vCPUs (AMD EPYC).", "r²SCAN+rVV10 states of a free atom in the DFT code (1 atoms): 34 s on 8 vCPUs (AMD EPYC).", "r²SCAN+rVV10 single point of a clean slab, for its band edges, in the DFT code (48 atoms): 9 s on one H200.", "rev-vdW-DF2 scan of a sheet's lattice constant in the DFT code (3 atoms): 22 s on 8 vCPUs (AMD EPYC).", "rev-vdW-DF2 relaxation of a clean slab, 2 runs (48 atoms): 21 to 74 s each on 16 vCPUs (AMD EPYC).", "rev-vdW-DF2 single point of a clean slab, with the search for lower states, in the DFT code (48 atoms): 48 s on 16 vCPUs (AMD EPYC).", "rev-vdW-DF2 states of a free atom in the DFT code (1 atoms): 17 s on 8 vCPUs (AMD EPYC).", "rev-vdW-DF2 points that settle a minimum, and its search for lower states, in the DFT code (49 atoms): 33 s on one H100.", "rev-vdW-DF2 points that settle a saddle, and its search for lower states, in the DFT code (49 atoms): 44 s on one H100.", "PBEsol scan of a sheet's lattice constant in the DFT code (3 atoms): 12 s on 8 vCPUs (AMD EPYC).", "PBEsol relaxation of a clean slab, 2 runs (48 atoms): 11 to 49 s each on 16 vCPUs (AMD EPYC).", "PBEsol single point of a clean slab, with the search for lower states, in the DFT code (48 atoms): 43 s on 16 vCPUs (AMD EPYC).", "PBEsol states of a free atom in the DFT code (1 atoms): 11 s on 8 vCPUs (AMD EPYC).", "PBEsol points that settle a minimum, and its search for lower states, in the DFT code (49 atoms): 35 s on one H100.", "PBEsol points that settle a saddle, and its search for lower states, in the DFT code (49 atoms): 46 s on one H100.", "HSE06+D3(BJ) single point of a clean slab, with the search for lower states, in the DFT code (48 atoms): 32 s on one H200.", "HSE06+D3(BJ) states of a free atom in the DFT code (1 atoms): 40 s on 8 vCPUs (AMD EPYC 9755).", "HSE06+D3(BJ) single point of a clean slab, for its band edges, in the DFT code (48 atoms): 13 s on one H200.", "HSE06+D3(BJ) single points, with the search for lower states, in the DFT code (49 atoms): 94 s on one H100."]}